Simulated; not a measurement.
{"formula": "Mn2CoRu", "space_group": "P4/mmm", "property": "Bader charges", "method": {"name": "r²SCAN, with Bader's analysis of the density", "program": "our DFT code", "known_error": "In our tests on over 100 crystals, our DFT code's and VASP's mean charges of an element differed by 0.01 e in the median, and by about 0.3 e at most, in perchlorates, where our DFT code's match a calculation with all the electrons."}, "notes": ["A Bader charge is not an oxidation state: in a salt it's usually smaller, and in an alloy it also counts how the atoms share the space.", "Our own script averages the atoms' charges, and gives any maximum of the density on a bond between two like atoms of a non-metal or metalloid to those atoms.", "Electrons between the atoms, as in an electride, count as an atom's unless the density has a maximum there.", "The remaining notes are on the crystal's structure and ground state.", "r²SCAN puts the magnetic metals Cr, Fe and Co too low in energy beside many of their compounds, so one that has been made can seem unstable, most of all where that element is among its competing phases.", "r²SCAN can give a metal moments that are too large, or that the real one lacks, and can choose the wrong order.", "r²SCAN's large moments on Mn made several metals' volumes over 5% too large in our tests."], "values": {"mean_charges_e": {"Mn": 0.56, "Co": -0.46, "Ru": -0.66}, "mean_basin_volumes_Å3": {"Mn": 10.5, "Co": 12.7, "Ru": 16.6}}, "structure": {"cell": {"a": 2.89, "c": 6.001}, "sites": [["Mn", "2g", 0, 0, 0.2341], ["Co", "1c", 0.5, 0.5, 0], ["Ru", "1d", 0.5, 0.5, 0.5]], "relaxed_in": "r²SCAN", "starting_structure": "a calculated one from the Alexandria database"}, "ground_state": {"method": "r²SCAN", "program": "our DFT code", "energy_above_hull_meV_per_atom": 34, "magnetic_order": "ferrimagnetic"}, "run_times": {"this_property": ["Our DFT code, r²SCAN single point with Bader charges (4 atoms, 4,096 k-points, spin-polarised): 79 s on 4 vCPUs (AMD EPYC)."]}}